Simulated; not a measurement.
{"formula": "CaCu5Si2", "space_group": "Immm", "property": "Bader charges", "method": {"name": "r²SCAN, with Bader's analysis of the density", "program": "our DFT code", "known_error": "In our tests on over 100 crystals, our DFT code's and VASP's mean charges of an element differed by 0.01 e in the median, and by about 0.3 e at most, in perchlorates, where our DFT code's match a calculation with all the electrons."}, "notes": ["A Bader charge is not an oxidation state: in a salt it's usually smaller, and in an alloy it also counts how the atoms share the space.", "Our own script averages the atoms' charges, and gives any maximum of the density on a bond between two like atoms of a non-metal or metalloid to those atoms.", "Electrons between the atoms, as in an electride, count as an atom's unless the density has a maximum there."], "structure": {"cell": {"a": 3.847, "b": 6.71, "c": 9.111}, "sites": [["Ca", "2a", 0, 0, 0], ["Cu", "2d", 0.5, 0, 0.5], ["Cu", "8l", 0, 0.1814, 0.35], ["Si", "4j", 0.5, 0, 0.2493]], "relaxed_in": "r²SCAN", "starting_structure": "a calculated one from the Alexandria database"}, "values": {"mean_charges_e": {"Ca": 1.4, "Cu": -0.2, "Si": -0.19}, "mean_basin_volumes_Å3": {"Ca": 13.2, "Cu": 14.4, "Si": 16.2}}, "ground_state": {"method": "r²SCAN", "program": "our DFT code", "energy_above_hull_meV_per_atom": 62, "magnetic_order": "none"}, "run_times": {"this_property": ["Our DFT code, r²SCAN single point with Bader charges (8 atoms, 864 k-points): 38 s on 4 vCPUs (AMD EPYC)."]}}